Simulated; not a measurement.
{"formula": "CoMnSe2", "space_group": "P-4m2", "property": "band gap", "method": {"name": "HSE06, without phonons or spin–orbit coupling", "program": "dft", "known_error": "In our tests on 44 magnetic insulators of 3d metals, HSE06 missed the measured gap, mostly an edge of absorption, by 0.7 eV on average, and was usually too wide."}, "notes": ["The least direct gap is taken within one spin.", "HSE06 can open a false gap in a magnetic chalcogenide, pnictide or intermetallic compound of V, Cr, Fe, Co or Ni that is really a metal, or make a real gap far too wide: in one of our tests three times the measured one.", "The remaining notes are on the crystal's structure and ground state.", "Without a U, r²SCAN+rVV10 can turn an insulating sulfide or selenide with moments into a metal, as r²SCAN did GaV₄S₈ in our tests, though most such metals had no gap in HSE06 either.", "r²SCAN+rVV10 can give a metal moments that are too large, or that the real one lacks, and can choose the wrong order.", "r²SCAN puts the magnetic metals Cr, Fe and Co too low in energy beside many of their compounds, so this crystal's energy above the hull may be too high."], "caution": "The crystal's structure or ground state is in some doubt; see the notes after the results.", "structure": {"cell": {"a": 4.071, "c": 5.292}, "sites": [["Co", "1a", 0, 0, 0], ["Mn", "1b", 0.5, 0.5, 0], ["Se", "2g", 0, 0.5, 0.2631]], "relaxed_in": "r²SCAN+rVV10", "starting_structure": "a calculated one from the Alexandria database"}, "values": {"band_gap_eV": 1.2, "gap_type": "indirect", "valence_top_at": "R", "conduction_bottom_at": "M", "least_direct_gap_eV": 2.3, "least_direct_gap_at": "X"}, "ground_state": {"method": "r²SCAN+rVV10", "program": "dft", "energy_above_hull_meV_per_atom": 111, "band_gap_eV": 0.0, "magnetic_order": "ferrimagnetic"}, "notes_on_the_results": {"notes": ["Both edges belong to the majority spin.", "The structure was relaxed as a metal's, since r²SCAN+rVV10 leaves it no gap.", "The remaining notes are on the crystal's structure and ground state.", "The crystal's relaxation moved far from the starting structure.", "Another structure of this formula, one from the Materials Project in space group P-3m1, lies 41 meV per atom below the crystal."]}, "run_times": {"this_property": ["HSE06 single point with band energies (4 atoms, 245 k-points, bands at 5 k-points, spin-polarised): 38 s on 16 vCPUs (AMD EPYC)."]}}